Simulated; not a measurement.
{"formula": "TiW3N4", "space_group": "Pm-3m", "property": "surface energy and work function", "of": {"face": "(3 1 0)", "terminations": ["half a plane of W2N2, with TiWN2 at 0.68 Å beneath it as cut", "half a plane of W2N2, with TiWN2 at 0.68 Å beneath it as cut"]}, "method": {"name": "r²SCAN on a slab", "program": "dft", "known_error": "In our r²SCAN tests, work functions were 0.2 eV too low on average and up to 0.7 (37 faces of 16 crystals), and five elements' mean surface energies within 21% of measurement; compounds' are untested."}, "notes": ["The surface stress is rough: in our test on one face of a metal, it went from 0.8 to 1.9 N/m with the mesh and the thickness.", "The cut leaves half of one plane on each side, and a face that ends in a whole plane can have very different values.", "The cut breaks 23.9 Ti–W (3.04 Å), 23.9 W–W (3.04 Å), 20.5 W–N (2.15 Å) and 6.8 Ti–N (2.15 Å) bonds per nm², for the two new faces together.", "The slab's two sides end in the same planes, but their atoms may lie differently, so its energy and stress are their means, and any pair of numbers has one for each.", "The slab is bare and stoichiometric. A learned potential (PET-OMat) chose its cut and starting positions, from which r²SCAN relaxed it, with its middle held. A reconstruction may have been missed, and no other thickness was tried.", "The values leave out spin–orbit coupling."], "caution": "Some of these results are doubtful; see the notes after them.", "values": {"mean_surface_energy_J_per_m2": null, "work_function_eV": [4.78, 3.7], "mean_tensile_surface_stress_averaged_over_directions_N_per_m": 6.1, "outer_atoms_move_out_from_slab_middle_A": [{"W": -0.39, "N": -0.02}, {"W": -0.33, "N": -0.05}]}, "structure": {"cell": {"a": 4.305}, "sites": [["Ti", "1a", 0, 0, 0], ["W", "3c", 0, 0.5, 0.5], ["N", "1b", 0.5, 0.5, 0.5], ["N", "3d", 0.5, 0, 0]], "relaxed_in": "r²SCAN", "starting_structure": "an ordered model of a disordered alloy, made by putting other elements into a structure from the Materials Project or the Crystallography Open Database and relaxing it with the learned potential PET-OMat", "slab": {"atoms": 64, "thickness_A": 10.9, "surface_cell": {"a": 4.31, "b": 13.61, "gamma": 90.0}}}, "ground_state": {"method": "r²SCAN", "program": "dft", "energy_above_hull_meV_per_atom": 534, "magnetic_order": "none"}, "notes_on_the_results": {"notes": ["Relaxed in a learned potential, the crystal would itself distort in this face's cell. That may have lowered the surface energy by up to 1.14 J/m², so it isn't given as a value. The slab's free planes may have distorted too, so its other values are less sure.", "Relaxing moves N atoms by up to 2.5 Å, so the values are of a face that has rearranged, and may no longer end as it was cut.", "The atoms of so soft a crystal can stay where the learned potential left them, with forces under the limit, so the outer atoms' moves are unsure.", "Another cut of this face, which the learned potential puts about as low or lower, wasn't calculated to the end or failed a check."]}, "run_times": {"this_property": ["The learned potential PET-OMat, first guess at the structure, which DFT may not use (8 atoms): 10 s on 4 vCPUs (Intel Xeon).", "The learned potential PET-OMat, screening and relaxations of candidate slabs, 3 runs (at most 112 atoms): from 56 s (1 face) to 2.8 min (7 faces) on 16 vCPUs (AMD EPYC), summing to 4.7 min.", "r²SCAN relaxation in a fixed cell, 4 runs (cell with vacuum): from 20 s (24 atoms, 81 k-points, 9 steps) to 4.9 min (64 atoms, 27 k-points, 20 steps) on 16 vCPUs (AMD EPYC), summing to 9.2 min.", "r²SCAN single point, 4 runs (cell with vacuum): from 12 s (24 atoms, 169 k-points) to 99 s (64 atoms, 52 k-points) on 16 vCPUs (AMD EPYC), summing to 4.0 min.", "r²SCAN single point, 3 runs (8 atoms): from 14 s (2,187 k-points) to 35 s (2,496 k-points) on 4 vCPUs (AMD EPYC), summing to 65 s.", "Together these used 4.9 vCPU-hours.", "These runs were for 4 cuts of its faces together."]}}